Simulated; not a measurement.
{"formula": "AgInO(SO4)", "space_group": "C2/c", "property": "elastic stiffness", "method": {"name": "r²SCAN, from the stresses under small strains with the atoms relaxed, at 0 K", "program": "dft", "known_error": "In our tests of r²SCAN on semiconductors and insulators without moments, the bulk modulus was typically 6% from the measured one (167 crystals), and the shear modulus 4%, mostly too high (57)."}, "notes": ["The remaining notes are on the crystal's structure and ground state.", "r²SCAN puts Cu's and Ag's filled d levels too high, so such a compound's gap is typically 0.8 to 1.5 eV too narrow, and can close."], "caution": "Some of these results are doubtful; see the notes after them.", "structure": {"cell": {"a": 7.246, "b": 8.998, "c": 7.271, "beta": 115.96}, "sites": [["Ag", "4e", 0, 0.3325, 0.25], ["In", "4a", 0, 0, 0], ["S", "4e", 0, 0.6738, 0.25], ["O", "4e", 0, 0.0885, 0.25], ["O", "8f", 0.0889, 0.2319, 0.6417], ["O", "8f", 0.1609, 0.4242, 0.8997]], "relaxed_in": "r²SCAN", "starting_structure": "a calculated one from the Alexandria database"}, "values": {"bulk_modulus_GPa": null, "shear_modulus_GPa": null, "young_modulus_GPa": null, "poisson_ratio": null, "elastically_stable": null, "elastic_constants_GPa": null, "density_g_per_cm3": 5.22}, "ground_state": {"method": "r²SCAN", "program": "dft", "energy_above_hull_meV_per_atom": 58, "magnetic_order": "none"}, "notes_on_the_results": {"notes": ["A strain of about 1% moves atoms by up to 0.19 Å, too far for the stresses to be taken as linear in it, so there are no reliable elastic constants. The crystal is very soft along that motion, or unstable. Atoms of the site O3, counting that element's sites in the structure's order, move furthest, one of them roughly along [012], under the strain ε₂ = +1%, ε₄ = −1.5% (x along a and y in the plane of a and b).", "A linear fit to the stresses all the same gives, in GPa, C₁₁ = 79.8, C₁₂ = 44.0, C₁₃ = 39.7, C₂₂ = 178, C₂₃ = 71.5, C₃₃ = 124, C₄₄ = −16.5, C₅₅ = 37.6, C₆₆ = 10.6, C₁₅ = 10.4, C₂₅ = −4.2, C₃₅ = −26.4, C₄₆ = −5.9 (atoms relaxed under strains of about 1%, x along a and y in the plane of a and b). By those the crystal would be mechanically unstable, but such a fit can't show that it is. These numbers may be far off, and don't count as results."]}, "run_times": {"this_property": ["r²SCAN relaxation in a fixed cell for the elastic constants, 8 runs (16 atoms, 100 k-points): from 14 s (5 steps) to 31 s (9 steps) on 16 vCPUs (AMD EPYC), summing to 3.0 min."]}}